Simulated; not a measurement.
{"formula": "CuFe2Cl8", "space_group": "C2/m", "property": "orbital make-up of the electronic states", "method": {"name": "r²SCAN+U+rVV10 (U = 3 eV on Cu and 2.5 eV on Fe), with Löwdin's projections of the states", "program": "our DFT code", "known_error": "In our tests on eleven compounds of Cr to Ni, VASP's U, which acts on other orbitals than our DFT code's, gave the d states 1 to 9 points more of the valence edge, in one made the lowest empty state another band's, and moved the d states' centre up by up to 0.4 eV and the anion's p down by up to 0.6 in the five where those were compared, while another choice of orbitals often changes a share by 10 to 60% of itself."}, "notes": ["Our DFT code projects the states on free atoms' orbitals, made orthogonal by Löwdin's method, and our own script averages over energy, so counts and shares are approximate.", "A shell's centre is the mean energy of the middle 80% of its filled states, over all its element's atoms, and its marks are the means around their 10% and 90% points. Its count includes its share of the bonds, so a formally empty shell has one too.", "Energies are from the valence-band top, and states are counted down to −12 eV, or −17 for Cl 3p. A shell may have gaps between its marks, so its centre is a mean and needn't be a level. Weight in a distant band can pull a mark far out, and the centre too.", "The U lowers the filled states of the shell that it acts on and raises the empty ones, so these figures depend on its size.", "The shares of the highest filled and the lowest empty state are means over any states that are degenerate with them. Those within 0.3 eV can differ, since a flatter band nearby can outweigh that state.", "The rest of the states lies in shells that aren't named, such as most elements' outer s, or in no orbital, as between the atoms. Most metals' empty p shells aren't projected on, so their neighbours' counts and shares take in part of that weight.", "The remaining notes are on the crystal's structure and ground state.", "In our tests on five chlorides and bromides, the gap in r²SCAN with a U was up to 1.5 eV too narrow.", "r²SCAN+U+rVV10 can choose the wrong magnetic order, or give one to a crystal that really has none.", "Where Cu is beyond divalent, the gap and the moments can be false: r²SCAN with a U gave both to LaCuO₃, whose films are paramagnetic metals (Wang et al., arXiv:2504.07369, 2025)."], "caution": "The crystal's structure or ground state is in some doubt; see the notes after the results.", "values": {"filled_shells": {"Cu 3d": {"electrons_per_atom": 9.3, "centre_eV": -3.49, "lower_mark_eV": -4.8, "upper_mark_eV": -1.6}, "Fe 3d": {"electrons_per_atom": 5.8, "centre_eV": -5.39, "lower_mark_eV": -6.2, "upper_mark_eV": -1.5}, "Cl 3p": {"electrons_per_atom": 5.5, "centre_eV": -1.78, "lower_mark_eV": -3.9, "upper_mark_eV": -0.4}}, "shares_within_0.3_eV_of_the_valence_band_top_percent": {"Cl 3p": 84, "Cu 3d": 12, "Fe 3d": 3, "the rest": 1}, "shares_within_0.3_eV_of_the_conduction_band_bottom_percent": {"Cu 3d": 55, "Cl 3p": 41, "Fe 3d": 1, "the rest": 2}, "shares_of_the_highest_filled_state_percent": {"Cl 3p": 79, "Cu 3d": 18, "Fe 3d": 3, "the rest": 1}, "shares_of_the_lowest_empty_state_percent": {"Cu 3d": 56, "Cl 3p": 41, "Fe 3d": 1, "the rest": 3}}, "structure": {"cell": {"a": 12.444, "b": 7.391, "c": 5.946, "beta": 96.35}, "sites": [["Cu", "2a", 0, 0, 0], ["Fe", "4i", 0.1709, 0, 0.6237], ["Cl", "4i", 0.1573, 0, 0.2404], ["Cl", "4i", 0.342, 0, 0.7225], ["Cl", "8j", 0.0861, 0.2316, 0.7642]], "relaxed_in": "r²SCAN+U+rVV10 (U = 3 eV on Cu and 2.5 eV on Fe)", "starting_structure": "a calculated one from the Alexandria database"}, "ground_state": {"method": "r²SCAN+U+rVV10", "program": "our DFT code", "energy_above_hull_meV_per_atom": 88, "magnetic_order": "antiferromagnetic"}, "notes_on_the_results": {"notes": ["The remaining notes are on the crystal's structure and ground state.", "The crystal's relaxation moved far from the starting structure.", "Started from a learned potential's guess instead, DFT relaxes the crystal into another form, with space group C2/m and 25.39 Å³ per atom, which is 18 meV per atom lower.", "Another structure of this formula, one from Alexandria in space group C2/m too but with its atoms arranged differently, lies 18 meV per atom below the crystal.", "The electrons with a U may settle in several states, and this is the lowest that a search found in this cell."]}, "run_times": {"this_property": ["Our DFT code, r²SCAN+U+rVV10 single point with density of states (22 atoms, 60 k-points, 400-point k-mesh for the density of states, spin-polarised): 58 s on 16 vCPUs (AMD EPYC)."]}}